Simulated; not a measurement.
{"formula": "RbNa2TlI4", "space_group": "P2/m", "property": "band gap", "method": {"name": "HSE06, without phonons or spin–orbit coupling, but for the values that name the coupling", "program": "dft", "known_error": "In our tests on ten halides of Tl or Pb, HSE06 without spin–orbit coupling missed the measured gap by 0.3 eV on average, either way."}, "notes": ["The change that spin–orbit coupling makes to the gap is from HSE06 made self-consistent with it.", "In our tests on five halides of Tl or Pb, HSE06's gap with the coupling was 0.4 to 1.0 eV narrower than the measured one.", "Coordinates of k are in the reciprocal axes of the conventional cell."], "values": {"band_gap_eV": 3.89, "gap_type": "indirect", "valence_top_at": "zone-boundary point k = (0, 0, 0.5)", "conduction_bottom_at": "zone-boundary point k = (0.5, 0, 0)", "least_direct_gap_eV": 4.05, "least_direct_gap_at": "zone-boundary point k = (0, 0, 0.5)", "band_gap_with_spin_orbit_eV": 3.52, "least_direct_gap_with_spin_orbit_eV": 3.66}, "structure": {"cell": {"a": 8.163, "b": 4.718, "c": 8.474, "beta": 108.74}, "sites": [["Rb", "1a", 0, 0, 0], ["Na", "1f", 0, 0.5, 0.5], ["Na", "1g", 0.5, 0, 0.5], ["Tl", "1e", 0.5, 0.5, 0], ["I", "2m", 0.2454, 0, 0.7207], ["I", "2n", 0.266, 0.5, 0.2829]], "relaxed_in": "r²SCAN+rVV10", "starting_structure": "a calculated one from the Alexandria database"}, "ground_state": {"method": "r²SCAN+rVV10", "program": "dft", "energy_above_hull_meV_per_atom": 19, "band_gap_eV": 3.49, "band_gap_with_spin_orbit_eV": 3.1, "magnetic_order": "none"}, "run_times": {"this_property": ["HSE06 single point with band energies, 2 runs (8 atoms): 9 s (12 k-points, bands at 3 k-points) and 10 s (16 k-points, bands at 2 k-points) on 16 vCPUs (Intel Xeon).", "HSE06+SOC single point with band energies (8 atoms, 12 k-points, bands at 3 k-points): 69 s on 16 vCPUs (Intel Xeon).", "Together these used 23 vCPU-minutes."]}}